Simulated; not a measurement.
{"material": "amorphous Ga₂Zn₂O₅ on monolayer MoS₂", "family": "amorphous insulators on monolayer channels", "design": {"channel": "MoS2", "host": "Ga", "guest": "Zn", "share": 0.5, "nitrogen": 0}, "what": "one periodic stack of amorphous Ga₂Zn₂O₅ and monolayer MoS₂, with two interfaces", "formula": "Ga32Mo12Zn32H8O84S24", "method": "A stack is periodic, with one perfect trigonal prismatic sheet of 12 formula units between the two faces of a film of the insulator. The film was melted and quenched alone by the learned potential PET-MAD, with every mass set to 25 u, and four hydrogens on each face, which extra anions balance (two H₂O in an oxide). Restraints kept it within 21 Å, the anions apart, and each hydrogen on an anion near its face. That potential, with D3's dispersion, laid the sheet on the film and set the stack's height. Then r²SCAN+rVV10 relaxed its atoms for up to about eight steps at Γ, and r²SCAN at one other k-point lined up the sheet and the film's middle by the potentials at their atoms. The insulator's edges are medians over 6 cells of the glass alone, which PET-MAD quenched and r²SCAN relaxed. They are from PBE0 with 1/ε∞ of exact exchange, in one snapshot of PET-MAD's zero-point and 300 K vibrations. The sheet is cut from the 2H crystal, as r²SCAN+rVV10 relaxes that. Its edges are the free sheet's in HSE06, each moved as spin–orbit coupling moves r²SCAN's. The code is our DFT code, but for the crystal, the spin–orbit shifts and the glass's ε∞, which are VASP's.", "check_against_measurements": {"summary": "This method failed its check, against 20 barriers for holes by photoemission on MoS₂ and WS₂ of one or more layers. A change of insulator was 1.31 eV off (root mean square), where 0.5 was allowed and predicting no change gives 1.28. The values were 1.0 eV off, and the worst, one each of TiO₂ and ZnO, 2.5 eV. Three changes of channel on silica were 0.95 eV off, against 0.57. Six conduction edges by internal photoemission were from 0.4 eV too low to 1.4 eV too high. These figures are from before hydrogen was tethered to the anions in the melt. The channel's gap, which the barrier for electrons subtracts, is unchecked, as are the density, the permittivity and the bonds.", "properties": {}}, "caveats": ["The barriers rest on the dipoles of the film's faces, which the potential and the assumed amount of hydrogen set, and the standard errors leave that out. The potential feels no long-range field, and nothing keeps a film unpolarised. So a stack's barriers are for the film's middle, between faces whose own can differ by 2 eV. An insulator that is grown on a sheet may meet it quite differently, and its screening of the sheet's gap isn't included.", "A stack has a gap if r²SCAN gives it over 0.3 eV at its one k-point. The others are averaged in, and the mean is unsound if they are the majority.", "By our own rule, a cell is partly crystallised if its cations' strongest Bragg peak is over half a perfect crystal's. Glassy ones have 0.15 to 0.4 of it, and some lie between.", "The hybrid's gaps of these glasses can miss those of real films by about 2 eV either way. Silica's is 9.9 eV against a measured 8.9 (Afanas'ev and Stesmans, 2000).", "The quick quench leaves defects in some films, such as molecules of water, or silicon with under four anions."], "against_photoemission": "This very pair wasn't compared. In the check's ZnO on multilayer MoS₂, the barrier for holes is 2.50 eV below one group's measured value. This design may miss by another amount.", "this_stack": {"electron_barrier_ev": 0.918, "hole_barrier_ev": 0.852, "r2scan_gap_at_one_k_point_ev": 1.733}, "mean_of_all_stacks": {"electron_barrier_ev": 0.514, "hole_barrier_ev": 1.256, "percent_with_a_gap": 100.0}, "partly_crystallised": false, "strongest_bragg_peak_of_the_cations": 0.18, "closest_pair_across_without_hydrogen": {"atoms": "S–O", "angstrom": 2.88}, "hydrogens_on_no_anion": 0, "oxygens_with_two_or_more_hydrogens": 0, "quench_ps": 15.6, "structure_from_learned_potential": {"lattice_angstrom": [[11.0, 0.0, 0.0], [-5.5, 9.526, 0.0], [0.0, 0.0, 25.771]], "sites_fractional": [["Mo", 0.1926, 0.7044, 0.0567], ["S", 0.8603, 0.3736, 0.9986], ["S", 0.8609, 0.3718, 0.1185], ["Mo", 0.3608, 0.039, 0.0566], ["S", 0.0249, 0.7034, 0.997], ["S", 0.0284, 0.7069, 0.1178], ["Mo", 0.1935, 0.2032, 0.0568], ["S", 0.8585, 0.8706, 0.9975], ["S", 0.8618, 0.8716, 0.1185], ["Mo", 0.3606, 0.5385, 0.0579], ["S", 0.0245, 0.2031, 0.997], ["S", 0.0283, 0.2049, 0.1172], ["Mo", 0.5282, 0.8708, 0.0581], ["S", 0.1943, 0.5382, 0.9971], ["S", 0.1935, 0.5398, 0.1173], ["Mo", 0.5278, 0.3717, 0.0586], ["S", 0.1932, 0.0377, 0.996], ["S", 0.194, 0.0366, 0.1166], ["Mo", 0.6938, 0.7045, 0.0586], ["S", 0.3623, 0.3722, 0.9974], ["S", 0.3583, 0.3698, 0.1181], ["Mo", 0.8597, 0.0369, 0.0581], ["S", 0.5281, 0.7044, 0.9979], ["S", 0.5267, 0.7044, 0.1188], ["Mo", 0.6934, 0.2049, 0.0583], ["S", 0.3626, 0.8718, 0.9971], ["S", 0.3592, 0.8708, 0.1166], ["Mo", 0.8602, 0.5392, 0.0587], ["S", 0.5296, 0.2079, 0.9977], ["S", 0.526, 0.2041, 0.1183], ["Mo", 0.0267, 0.8711, 0.057], ["S", 0.6934, 0.5381, 0.9984], ["S", 0.6937, 0.5385, 0.1191], ["Mo", 0.0272, 0.3719, 0.0576], ["S", 0.694, 0.0384, 0.9985], ["S", 0.6936, 0.0379, 0.1188], ["Zn", 0.1801, 0.0102, 0.7479], ["Zn", 0.0778, 0.8937, 0.8475], ["Ga", 0.6117, 0.9994, 0.6429], ["Ga", 0.2511, 0.9623, 0.4829], ["O", 0.6158, 0.0817, 0.7056], ["O", 0.0272, 0.0127, 0.3725], ["O", 0.3272, 0.3221, 0.5057], ["Zn", 0.2668, 0.3135, 0.2144], ["Ga", 0.632, 0.0811, 0.3938], ["O", 0.4269, 0.1076, 0.5007], ["Ga", 0.2412, 0.77, 0.7816], ["Ga", 0.262, 0.5273, 0.8454], ["O", 0.1575, 0.3788, 0.8903], ["O", 0.2158, 0.8714, 0.8873], ["Zn", 0.3647, 0.593, 0.2735], ["O", 0.0758, 0.127, 0.6309], ["Zn", 0.5899, 0.8043, 0.4461], ["Zn", 0.4383, 0.4952, 0.6195], ["O", 0.4948, 0.0117, 0.3442], ["Zn", 0.9254, 0.773, 0.4882], ["O", 0.2139, 0.9716, 0.6785], ["O", 0.2902, 0.7167, 0.2773], ["Zn", 0.926, 0.2198, 0.5806], ["Ga", 0.921, 0.0418, 0.6713], ["O", 0.182, 0.6239, 0.4022], ["Ga", 0.911, 0.4514, 0.497], ["Zn", 0.9454, 0.7503, 0.7285], ["Ga", 0.1391, 0.2465, 0.8332], ["Ga", 0.8109, 0.5774, 0.8348], ["O", 0.4271, 0.8888, 0.8007], ["O", 0.6806, 0.1771, 0.8021], ["O", 0.6607, 0.5118, 0.3554], ["O", 0.7866, 0.6549, 0.7759], ["O", 0.8202, 0.2883, 0.5361], ["O", 0.8093, 0.1157, 0.3772], ["O", 0.2468, 0.9651, 0.4115], ["Zn", 0.188, 0.799, 0.6559], ["Ga", 0.9218, 0.4706, 0.6639], ["Zn", 0.5475, 0.7837, 0.8182], ["O", 0.947, 0.1648, 0.7277], ["O", 0.9075, 0.9092, 0.7189], ["O", 0.9045, 0.7376, 0.8767], ["Zn", 0.9954, 0.5944, 0.3885], ["O", 0.5734, 0.2121, 0.4035], ["O", 0.7953, 0.056, 0.6279], ["O", 0.5619, 0.0752, 0.5869], ["O", 0.3719, 0.2618, 0.3592], ["Ga", 0.3905, 0.1012, 0.3676], ["O", 0.9306, 0.732, 0.4131], ["O", 0.1699, 0.4041, 0.7869], ["Ga", 0.4807, 0.4361, 0.3222], ["Zn", 0.0184, 0.4657, 0.793], ["O", 0.4073, 0.0259, 0.2271], ["O", 0.2272, 0.7115, 0.6026], ["O", 0.2433, 0.08, 0.5785], ["O", 0.2189, 0.4476, 0.2301], ["Zn", 0.4156, 0.9551, 0.8784], ["O", 0.006, 0.3868, 0.6283], ["O", 0.7354, 0.3623, 0.6418], ["Ga", 0.6732, 0.3979, 0.408], ["O", 0.7381, 0.9243, 0.8102], ["Ga", 0.3914, 0.6729, 0.7009], ["O", 0.8837, 0.8594, 0.5828], ["O", 0.4991, 0.8058, 0.6489], ["O", 0.8276, 0.9303, 0.2859], ["O", 0.1383, 0.3308, 0.414], ["O", 0.3361, 0.5542, 0.5702], ["O", 0.8766, 0.453, 0.8421], ["Zn", 0.8014, 0.2192, 0.7373], ["Ga", 0.0918, 0.8856, 0.3644], ["Ga", 0.3945, 0.2279, 0.5448], ["O", 0.0936, 0.5004, 0.5071], ["O", 0.2476, 0.9917, 0.3147], ["O", 0.447, 0.6081, 0.8597], ["O", 0.7694, 0.2168, 0.9044], ["Ga", 0.5041, 0.9866, 0.5156], ["O", 0.5898, 0.9783, 0.4533], ["Ga", 0.4, 0.7417, 0.5852], ["O", 0.1422, 0.1171, 0.2159], ["Zn", 0.2726, 0.08, 0.2486], ["O", 0.0524, 0.2289, 0.3078], ["O", 0.5394, 0.586, 0.2692], ["Zn", 0.5891, 0.3893, 0.6684], ["Zn", 0.2409, 0.6689, 0.4735], ["O", 0.947, 0.1724, 0.8362], ["Zn", 0.9749, 0.2988, 0.3689], ["Ga", 0.688, 0.2906, 0.8601], ["O", 0.1002, 0.8137, 0.7795], ["O", 0.2532, 0.7151, 0.7164], ["Zn", 0.7398, 0.0617, 0.8576], ["O", 0.0038, 0.1482, 0.5309], ["O", 0.5507, 0.4119, 0.7419], ["O", 0.5512, 0.8495, 0.5431], ["O", 0.6365, 0.5086, 0.4523], ["Zn", 0.1595, 0.3409, 0.7119], ["O", 0.0206, 0.529, 0.228], ["O", 0.0845, 0.9448, 0.5016], ["O", 0.1784, 0.6319, 0.8319], ["Ga", 0.7368, 0.6748, 0.4085], ["O", 0.4236, 0.312, 0.2566], ["Zn", 0.1411, 0.5136, 0.581], ["Zn", 0.3788, 0.9104, 0.2886], ["O", 0.5908, 0.3447, 0.5469], ["O", 0.4181, 0.3057, 0.6266], ["Ga", 0.0439, 0.3664, 0.2621], ["Ga", 0.6816, 0.267, 0.5798], ["Ga", 0.909, 0.0216, 0.7805], ["Ga", 0.8505, 0.9784, 0.3561], ["Zn", 0.4884, 0.4629, 0.8648], ["Ga", 0.1017, 0.6319, 0.289], ["O", 0.4047, 0.626, 0.4507], ["O", 0.3168, 0.4952, 0.6763], ["Ga", 0.2504, 0.1414, 0.6485], ["Zn", 0.9754, 0.0816, 0.2499], ["O", 0.5179, 0.6836, 0.7509], ["O", 0.6449, 0.441, 0.865], ["O", 0.6583, 0.6013, 0.6652], ["O", 0.0161, 0.4519, 0.3213], ["Zn", 0.9629, 0.3129, 0.8946], ["Zn", 0.6838, 0.7515, 0.2883], ["Zn", 0.421, 0.5225, 0.5082], ["Ga", 0.6278, 0.6071, 0.7359], ["O", 0.0829, 0.0489, 0.8097], ["Ga", 0.386, 0.2757, 0.7664], ["O", 0.0292, 0.7181, 0.3264], ["O", 0.8537, 0.4277, 0.4266], ["Zn", 0.7077, 0.8134, 0.548], ["O", 0.2401, 0.2141, 0.7191], ["O", 0.3126, 0.8415, 0.5063], ["Zn", 0.8328, 0.7085, 0.6285], ["O", 0.5919, 0.6001, 0.5588], ["O", 0.9024, 0.2113, 0.2278], ["Ga", 0.5171, 0.0603, 0.7657], ["O", 0.3316, 0.2979, 0.8327], ["Zn", 0.178, 0.2141, 0.358], ["Ga", 0.2721, 0.5214, 0.3978], ["Ga", 0.6791, 0.5243, 0.5221], ["O", 0.5543, 0.8997, 0.8883], ["O", 0.3522, 0.4973, 0.3408], ["O", 0.9136, 0.4194, 0.7314], ["Ga", 0.0546, 0.0273, 0.5623], ["O", 0.8698, 0.589, 0.5239], ["Zn", 0.1381, 0.2658, 0.4829], ["O", 0.383, 0.1077, 0.7726], ["O", 0.9654, 0.6614, 0.6643], ["O", 0.4944, 0.1559, 0.8797], ["O", 0.7455, 0.7798, 0.4744], ["O", 0.6938, 0.7987, 0.3738], ["H", 0.8681, 0.2273, 0.1957], ["H", 0.3892, 0.9758, 0.1948], ["H", 0.0889, 0.5654, 0.2003], ["H", 0.5048, 0.3514, 0.2341], ["H", 0.4292, 0.1807, 0.8644], ["H", 0.1797, 0.7709, 0.8848], ["H", 0.5579, 0.8562, 0.9202], ["H", 0.9208, 0.7156, 0.9114]]}, "structure_after_r2scan": {"lattice_angstrom": [[11.0, 0.0, 0.0], [-5.5, 9.526, 0.0], [0.0, 0.0, 25.771]], "sites_fractional": [["Mo", 0.2386, 0.7274, 0.0556], ["S", 0.9071, 0.3955, 0.9963], ["S", 0.9066, 0.3938, 0.117], ["Mo", 0.4072, 0.063, 0.0554], ["S", 0.0706, 0.7269, 0.9959], ["S", 0.0739, 0.7289, 0.1171], ["Mo", 0.2394, 0.2276, 0.0559], ["S", 0.9064, 0.8956, 0.9962], ["S", 0.9076, 0.8948, 0.1178], ["Mo", 0.4061, 0.5619, 0.0562], ["S", 0.0712, 0.2264, 0.9959], ["S", 0.0746, 0.2292, 0.1169], ["Mo", 0.5736, 0.8942, 0.0561], ["S", 0.2399, 0.5615, 0.9951], ["S", 0.2399, 0.5629, 0.1166], ["Mo", 0.5734, 0.3947, 0.0567], ["S", 0.2394, 0.0618, 0.9949], ["S", 0.2416, 0.0621, 0.1162], ["Mo", 0.7403, 0.7283, 0.0569], ["S", 0.4073, 0.3951, 0.9954], ["S", 0.4049, 0.3942, 0.1171], ["Mo", 0.9065, 0.0611, 0.0574], ["S", 0.5741, 0.7276, 0.9957], ["S", 0.5727, 0.728, 0.1172], ["Mo", 0.74, 0.2276, 0.0567], ["S", 0.4059, 0.895, 0.9955], ["S", 0.4058, 0.8943, 0.1155], ["Mo", 0.9063, 0.5614, 0.0571], ["S", 0.5761, 0.2303, 0.996], ["S", 0.5727, 0.2275, 0.1172], ["Mo", 0.0737, 0.8955, 0.0563], ["S", 0.7402, 0.5616, 0.9963], ["S", 0.7397, 0.5613, 0.1177], ["Mo", 0.074, 0.3952, 0.0562], ["S", 0.741, 0.0613, 0.9965], ["S", 0.7381, 0.0598, 0.1173], ["Zn", 0.1616, 0.0068, 0.7471], ["Zn", 0.0693, 0.8947, 0.8476], ["Ga", 0.5997, 0.9945, 0.6438], ["Ga", 0.2398, 0.9544, 0.4829], ["O", 0.6036, 0.0796, 0.7056], ["O", 0.0163, 0.0036, 0.3693], ["O", 0.315, 0.3175, 0.5062], ["Zn", 0.2488, 0.2949, 0.2221], ["Ga", 0.6253, 0.0756, 0.3944], ["O", 0.4155, 0.1004, 0.5004], ["Ga", 0.2296, 0.7698, 0.7807], ["Ga", 0.2541, 0.5294, 0.8451], ["O", 0.1429, 0.3833, 0.8902], ["O", 0.2064, 0.8704, 0.8879], ["Zn", 0.3567, 0.5827, 0.2729], ["O", 0.0643, 0.1214, 0.631], ["Zn", 0.5784, 0.7983, 0.4473], ["Zn", 0.4279, 0.4901, 0.6202], ["O", 0.4834, 0.9975, 0.3468], ["Zn", 0.9155, 0.7666, 0.4888], ["O", 0.2043, 0.9679, 0.6786], ["O", 0.2809, 0.7052, 0.2776], ["Zn", 0.9142, 0.2128, 0.5819], ["Ga", 0.9105, 0.0379, 0.672], ["O", 0.1703, 0.6132, 0.4015], ["Ga", 0.9009, 0.4431, 0.4977], ["Zn", 0.9327, 0.7439, 0.7284], ["Ga", 0.1262, 0.2484, 0.8349], ["Ga", 0.8043, 0.5738, 0.8351], ["O", 0.4155, 0.8875, 0.8], ["O", 0.6642, 0.1758, 0.8025], ["O", 0.6521, 0.505, 0.3562], ["O", 0.7753, 0.6491, 0.7764], ["O", 0.8091, 0.2823, 0.5377], ["O", 0.8014, 0.1103, 0.3752], ["O", 0.2349, 0.9575, 0.4116], ["Zn", 0.1751, 0.7947, 0.655], ["Ga", 0.9101, 0.4659, 0.6642], ["Zn", 0.5387, 0.7851, 0.8178], ["O", 0.9345, 0.1629, 0.7274], ["O", 0.9044, 0.9103, 0.7207], ["O", 0.8978, 0.7342, 0.8769], ["Zn", 0.9841, 0.5876, 0.3897], ["O", 0.5653, 0.2053, 0.4029], ["O", 0.7826, 0.0479, 0.6287], ["O", 0.5498, 0.0687, 0.5872], ["O", 0.3634, 0.253, 0.3601], ["Ga", 0.3814, 0.0919, 0.3682], ["O", 0.9205, 0.7256, 0.4133], ["O", 0.1625, 0.4044, 0.7867], ["Ga", 0.4721, 0.4273, 0.3234], ["Zn", 0.0129, 0.4662, 0.791], ["O", 0.4075, 0.0164, 0.2285], ["O", 0.2139, 0.7066, 0.6015], ["O", 0.2326, 0.0751, 0.5785], ["O", 0.212, 0.439, 0.2277], ["Zn", 0.4054, 0.9552, 0.8765], ["O", 0.9967, 0.382, 0.6301], ["O", 0.7238, 0.358, 0.6422], ["Ga", 0.6631, 0.3909, 0.4088], ["O", 0.7297, 0.9251, 0.8112], ["Ga", 0.3792, 0.6688, 0.7015], ["O", 0.8731, 0.8531, 0.5823], ["O", 0.4853, 0.8013, 0.6494], ["O", 0.8095, 0.9252, 0.2847], ["O", 0.1294, 0.3225, 0.4134], ["O", 0.3263, 0.55, 0.5709], ["O", 0.8704, 0.4489, 0.8432], ["Zn", 0.7886, 0.2167, 0.7389], ["Ga", 0.0825, 0.8772, 0.3639], ["Ga", 0.3825, 0.2216, 0.544], ["O", 0.0832, 0.4882, 0.5068], ["O", 0.2405, 0.9819, 0.3145], ["O", 0.4388, 0.6093, 0.8601], ["O", 0.7544, 0.217, 0.9049], ["Ga", 0.4944, 0.9808, 0.5155], ["O", 0.5873, 0.9767, 0.4547], ["Ga", 0.3881, 0.7372, 0.5854], ["O", 0.1335, 0.099, 0.2152], ["Zn", 0.2686, 0.0665, 0.2474], ["O", 0.0518, 0.2243, 0.3048], ["O", 0.531, 0.5747, 0.2692], ["Zn", 0.577, 0.3833, 0.67], ["Zn", 0.2299, 0.6597, 0.4733], ["O", 0.9342, 0.1808, 0.8348], ["Zn", 0.9695, 0.2915, 0.3678], ["Ga", 0.6694, 0.2857, 0.8608], ["O", 0.0882, 0.813, 0.7797], ["O", 0.2389, 0.7085, 0.7163], ["Zn", 0.7323, 0.0638, 0.8585], ["O", 0.9914, 0.1424, 0.5315], ["O", 0.536, 0.4066, 0.7433], ["O", 0.5397, 0.8423, 0.5429], ["O", 0.6258, 0.5012, 0.4531], ["Zn", 0.1469, 0.3378, 0.7115], ["O", 0.0158, 0.5237, 0.2268], ["O", 0.0741, 0.9396, 0.5014], ["O", 0.1687, 0.6324, 0.8311], ["Ga", 0.7264, 0.6674, 0.4094], ["O", 0.4142, 0.299, 0.2581], ["Zn", 0.1303, 0.5069, 0.5815], ["Zn", 0.37, 0.898, 0.2907], ["O", 0.5785, 0.3373, 0.5469], ["O", 0.4076, 0.3012, 0.6276], ["Ga", 0.0359, 0.3585, 0.2594], ["Ga", 0.6687, 0.2604, 0.5808], ["Ga", 0.8994, 0.0234, 0.7811], ["Ga", 0.839, 0.9701, 0.3553], ["Zn", 0.4795, 0.4632, 0.8637], ["Ga", 0.0925, 0.6215, 0.2897], ["O", 0.3947, 0.6193, 0.4508], ["O", 0.3067, 0.4916, 0.6769], ["Ga", 0.2401, 0.1373, 0.6484], ["Zn", 0.9683, 0.0694, 0.2506], ["O", 0.5077, 0.6817, 0.7513], ["O", 0.6362, 0.4405, 0.865], ["O", 0.6469, 0.5963, 0.6663], ["O", 0.0023, 0.4387, 0.3191], ["Zn", 0.9479, 0.331, 0.8894], ["Zn", 0.6703, 0.7416, 0.2913], ["Zn", 0.4128, 0.5183, 0.5092], ["Ga", 0.6151, 0.6014, 0.737], ["O", 0.07, 0.0505, 0.8124], ["Ga", 0.3698, 0.2712, 0.7677], ["O", 0.02, 0.7089, 0.3265], ["O", 0.843, 0.4202, 0.4275], ["Zn", 0.6973, 0.8088, 0.548], ["O", 0.2258, 0.2091, 0.7194], ["O", 0.3032, 0.8341, 0.5051], ["Zn", 0.8189, 0.7013, 0.6279], ["O", 0.5841, 0.5952, 0.5595], ["O", 0.9085, 0.2064, 0.2179], ["Ga", 0.5027, 0.0595, 0.765], ["O", 0.319, 0.2973, 0.8342], ["Zn", 0.1698, 0.2048, 0.3582], ["Ga", 0.2634, 0.5133, 0.3977], ["Ga", 0.6693, 0.5171, 0.5229], ["O", 0.5458, 0.9017, 0.8875], ["O", 0.3438, 0.4892, 0.3409], ["O", 0.8984, 0.4177, 0.7322], ["Ga", 0.0436, 0.0219, 0.5622], ["O", 0.8602, 0.5814, 0.5244], ["Zn", 0.1254, 0.266, 0.4844], ["O", 0.366, 0.1029, 0.7739], ["O", 0.9527, 0.6566, 0.664], ["O", 0.4769, 0.1548, 0.8817], ["O", 0.735, 0.7735, 0.4741], ["O", 0.684, 0.79, 0.3728], ["H", 0.8111, 0.1792, 0.2223], ["H", 0.3958, 0.9678, 0.1961], ["H", 0.0864, 0.5614, 0.1999], ["H", 0.4934, 0.3431, 0.2347], ["H", 0.4106, 0.1782, 0.8663], ["H", 0.169, 0.7697, 0.8845], ["H", 0.5466, 0.8535, 0.9186], ["H", 0.9145, 0.712, 0.9115]]}, "definitions": "The barrier for holes is the channel's valence edge less the insulator's, and that for electrons is the insulator's conduction edge less the channel's. By our own rule, the glass's valence edge passes over one filled level for every 20 anions, which in oxides usually puts it 0.2 to 0.7 eV under the highest, and with nitrogen can put it further. Its conduction edge passes over up to as many empty levels that are spread over fewer than ten atoms.", "run_times": ["r²SCAN and HSE06 on the channel in our DFT code, 2 runs (3 to 12 atoms): 8 to 30 s each on 16 vCPUs (AMD EPYC, Intel Xeon).", "melt, quench and vibrations of the glass with PET-MAD, 6 runs (135 atoms): 3,164 to 4,138 s each on 4 vCPUs (AMD EPYC).", "r²SCAN relaxation of the glass in our DFT code, 6 runs (135 atoms): 243 to 547 s each on 16 vCPUs (AMD EPYC, Intel Xeon).", "levels of the glass in our DFT code, once with HSE06 and twice with dielectric-dependent PBE0, 6 runs (135 atoms): 527 to 1,126 s each on 16 vCPUs (AMD EPYC, Intel Xeon).", "melt and quench of the film with PET-MAD, 16 runs (156 atoms): 2,494 to 3,147 s each on 4 vCPUs (AMD EPYC, Intel Xeon).", "relaxation of the sheet on the film with PET-MAD and D3, 16 runs (192 atoms): 494 to 1,355 s each on 4 vCPUs (AMD EPYC, Intel Xeon).", "r²SCAN+rVV10 relaxation of the stack in our DFT code, 16 runs (192 atoms): 72 to 145 s each on 16 vCPUs (AMD EPYC, Intel Xeon)."]}